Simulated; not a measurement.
{"material": "amorphous Si₀.₇Ta₀.₃O₁.₈₄N₀.₂ on 4H-SiC", "family": "amorphous insulators on GaN and silicon carbide", "design": {"channel": "4H-SiC", "host": "Si", "guest": "Ta", "share": 0.3, "nitrogen": 0.1}, "what": "one cell of amorphous Si₀.₇Ta₀.₃O₁.₈₄N₀.₂", "formula": "Ta11N7O67Si25", "method": "Quenched from the melt with the learned potential PET-MAD, which also gave the vibrations, and relaxed with its cell in r²SCAN (our DFT code). The gap with vibrations is from one snapshot, so its difference from the gap at rest is noisy. A gap is at Γ. It passes over one filled level for every 20 anions, and up to as many empty ones that are spread over fewer than ten atoms. The optical permittivity is from r²SCAN in VASP.", "check_against_measurements": {"summary": "Barriers for holes were compared with 18 photoemission values from three groups, mostly of simple oxides on GaN. A change of insulator within one group's values was 0.63 eV off, against 1.03 eV for predicting no change, but among the metal oxides alone it was hardly better than predicting no change. Barriers for electrons failed the same check (1.6 eV off, no better than no change), and oxynitrides, the interface's own dipole and the other properties are unchecked.", "properties": {"barrier for holes": {"bar": "missed, with an error in a change of 0.63 eV, where 0.5 was allowed and predicting no change gives 1.03", "least_change_taken_as_resolved": "0.65 eV"}}, "failed": {"barrier for electrons": "an error in a change of 1.63 eV, against a bar of 0.50 and 1.60 for predicting no change"}}, "known_limit": "Against 12 measured cases on GaN and SiC, ten of this method's conduction edges were within about 0.8 eV, as often high as low. MgO's was about 3 eV too low, and that of an oxide of Al and Ti 1.5 eV too high. So a change in the barrier for electrons between insulators was no better than predicting none.", "caveats": ["By our own rule, a cell is partly crystallised if its cations' strongest Bragg peak is over half a perfect crystal's. Glassy ones have 0.15 to 0.4 of it, and some lie between.", "The hybrid's gaps of these glasses can miss those of real films by about 2 eV either way. Silica's is 9.9 eV against a measured 8.9 (Afanas'ev and Stesmans, 2000), and MgO's barriers on GaN are 2.3 eV for holes and 0.1 for electrons, against a measured 1.2 and 2.8 (Supardan and colleagues, 2019)."], "quench_ps": 13.8, "partly_crystallised": false, "density_g_cm3": 3.627, "optical_permittivity_zz": 2.604, "gap_ev": {"r2scan": 3.891, "hse06": 4.929, "dielectric_dependent_pbe0": 6.89, "dielectric_dependent_pbe0_with_vibrations": 6.784}, "cations": {"Si": {"anions_around": 3.96, "median_bond_angstrom": 1.624}, "Ta": {"anions_around": 5.455, "median_bond_angstrom": 1.964}}, "largest_force_left_ev_angstrom": 0.027, "structure_from_learned_potential": {"lattice_angstrom": [[12.064, 0.0, 0.0], [0.0, 12.064, 0.0], [0.0, 0.0, 12.064]], "sites_fractional": [["Si", 0.3485, 0.4462, 0.2316], ["O", 0.9771, 0.8133, 0.0066], ["O", 0.5633, 0.9434, 0.137], ["Si", 0.7352, 0.0551, 0.8828], ["O", 0.2399, 0.5011, 0.2842], ["O", 0.5225, 0.3856, 0.0539], ["O", 0.6168, 0.7047, 0.1776], ["Ta", 0.4814, 0.3499, 0.5813], ["O", 0.8989, 0.1142, 0.6844], ["O", 0.6582, 0.012, 0.4895], ["O", 0.3102, 0.917, 0.482], ["O", 0.1946, 0.5037, 0.4972], ["O", 0.6924, 0.5231, 0.1688], ["O", 0.0037, 0.2677, 0.7922], ["O", 0.3296, 0.3713, 0.6114], ["Si", 0.9434, 0.9966, 0.6435], ["O", 0.1295, 0.3921, 0.941], ["O", 0.7922, 0.2964, 0.7419], ["Si", 0.7797, 0.8614, 0.7417], ["Si", 0.3886, 0.0133, 0.43], ["O", 0.4545, 0.5368, 0.908], ["Si", 0.5749, 0.2707, 0.0238], ["Si", 0.6327, 0.0573, 0.1306], ["O", 0.6481, 0.3894, 0.6086], ["Ta", 0.6601, 0.5498, 0.6015], ["O", 0.8796, 0.4008, 0.9563], ["O", 0.3441, 0.3448, 0.9409], ["O", 0.3209, 0.6535, 0.4035], ["O", 0.0022, 0.703, 0.1952], ["Si", 0.9033, 0.6491, 0.697], ["Ta", 0.6027, 0.5704, 0.2935], ["O", 0.1207, 0.3638, 0.6415], ["O", 0.2024, 0.8568, 0.6478], ["O", 0.8366, 0.9156, 0.6334], ["Si", 0.2134, 0.0575, 0.0228], ["Si", 0.9494, 0.7013, 0.075], ["N", 0.212, 0.277, 0.4455], ["Ta", 0.5732, 0.0299, 0.6204], ["O", 0.3305, 0.1106, 0.3564], ["N", 0.5806, 0.6977, 0.5945], ["O", 0.4752, 0.9466, 0.352], ["Ta", 0.5409, 0.8412, 0.2554], ["Si", 0.1158, 0.2515, 0.7156], ["O", 0.5609, 0.1755, 0.1112], ["O", 0.6837, 0.0765, 0.254], ["Si", 0.2096, 0.5811, 0.3888], ["Si", 0.0898, 0.8143, 0.7047], ["Ta", 0.0829, 0.1687, 0.4706], ["Ta", 0.4474, 0.6506, 0.5002], ["O", 0.0584, 0.07, 0.3458], ["Si", 0.2196, 0.2933, 0.9276], ["N", 0.4897, 0.5065, 0.5357], ["O", 0.1228, 0.7685, 0.8255], ["Ta", 0.9937, 0.4746, 0.9105], ["Si", 0.5612, 0.6076, 0.8612], ["Si", 0.0567, 0.7621, 0.3049], ["O", 0.4417, 0.2838, 0.4424], ["Si", 0.5406, 0.7908, 0.6933], ["O", 0.5215, 0.7272, 0.8122], ["N", 0.2258, 0.7813, 0.0338], ["O", 0.008, 0.7218, 0.6479], ["O", 0.2156, 0.2432, 0.804], ["O", 0.4715, 0.4881, 0.28], ["O", 0.6368, 0.2635, 0.9126], ["O", 0.8236, 0.7379, 0.7656], ["O", 0.6828, 0.8749, 0.3242], ["N", 0.4558, 0.9015, 0.6583], ["O", 0.6401, 0.6233, 0.9693], ["O", 0.8392, 0.1423, 0.8872], ["O", 0.0009, 0.0119, 0.5238], ["O", 0.1011, 0.6534, 0.3735], ["O", 0.6799, 0.5404, 0.4192], ["Ta", 0.1199, 0.8594, 0.9544], ["O", 0.2045, 0.1914, 0.0153], ["O", 0.1723, 0.8272, 0.2665], ["O", 0.3562, 0.7237, 0.6063], ["O", 0.6983, 0.0504, 0.0137], ["O", 0.8452, 0.027, 0.379], ["O", 0.9999, 0.5946, 0.0083], ["O", 0.8155, 0.6882, 0.0785], ["O", 0.7866, 0.9334, 0.854], ["O", 0.3418, 0.3131, 0.2549], ["O", 0.5307, 0.7001, 0.3629], ["O", 0.3993, 0.8025, 0.1973], ["O", 0.6276, 0.5477, 0.7606], ["O", 0.6494, 0.8754, 0.7039], ["O", 0.951, 0.5529, 0.7782], ["O", 0.0219, 0.9296, 0.7289], ["Si", 0.9696, 0.9746, 0.3898], ["Si", 0.2124, 0.3811, 0.5447], ["O", 0.5831, 0.197, 0.6041], ["O", 0.3228, 0.0154, 0.0914], ["O", 0.1913, 0.9975, 0.9023], ["N", 0.9718, 0.8427, 0.3704], ["Si", 0.3283, 0.8573, 0.603], ["O", 0.1187, 0.1493, 0.631], ["Si", 0.3304, 0.2461, 0.3739], ["Si", 0.6964, 0.6347, 0.089], ["Ta", 0.6394, 0.2563, 0.7434], ["Si", 0.4128, 0.4449, 0.9949], ["N", 0.6433, 0.0916, 0.7732], ["O", 0.3475, 0.487, 0.1031], ["O", 0.4449, 0.0726, 0.5354], ["O", 0.4995, 0.329, 0.7446], ["Si", 0.718, 0.9981, 0.3637], ["O", 0.8136, 0.5926, 0.6113], ["O", 0.9697, 0.2551, 0.4705], ["Ta", 0.2651, 0.872, 0.1522], ["Si", 0.8849, 0.2073, 0.7792], ["O", 0.1254, 0.9765, 0.0911]]}, "structure_after_r2scan": {"lattice_angstrom": [[12.294, -0.093, -0.12], [-0.093, 12.015, 0.354], [-0.12, 0.354, 11.986]], "sites_fractional": [["Si", 0.3508, 0.4562, 0.2276], ["O", 0.9754, 0.8102, 0.0009], ["O", 0.5661, 0.9426, 0.1349], ["Si", 0.7413, 0.0489, 0.8826], ["O", 0.249, 0.5189, 0.2749], ["O", 0.5176, 0.3774, 0.0448], ["O", 0.6166, 0.708, 0.1819], ["Ta", 0.4772, 0.3458, 0.5848], ["O", 0.9014, 0.1135, 0.6784], ["O", 0.6623, 0.0176, 0.4881], ["O", 0.3077, 0.9228, 0.4838], ["O", 0.2228, 0.5034, 0.4916], ["O", 0.6885, 0.5258, 0.1823], ["O", 0.0025, 0.2663, 0.7839], ["O", 0.3288, 0.354, 0.6167], ["Si", 0.9471, 0.9969, 0.6454], ["O", 0.1211, 0.3927, 0.9425], ["O", 0.7944, 0.2919, 0.732], ["Si", 0.7785, 0.8611, 0.743], ["Si", 0.3883, 0.0144, 0.423], ["O", 0.4558, 0.5358, 0.8994], ["Si", 0.5801, 0.2711, 0.0166], ["Si", 0.6402, 0.0539, 0.1271], ["O", 0.6415, 0.392, 0.6142], ["Ta", 0.6578, 0.5541, 0.6049], ["O", 0.8782, 0.3908, 0.9601], ["O", 0.3315, 0.3518, 0.9423], ["O", 0.3228, 0.6723, 0.3978], ["O", 0.9972, 0.7092, 0.2007], ["Si", 0.8983, 0.6529, 0.7021], ["Ta", 0.6002, 0.572, 0.3023], ["O", 0.121, 0.3665, 0.6288], ["O", 0.2036, 0.853, 0.6508], ["O", 0.8406, 0.9169, 0.6366], ["Si", 0.2093, 0.0557, 0.0186], ["Si", 0.9433, 0.7014, 0.0804], ["N", 0.2131, 0.2778, 0.4418], ["Ta", 0.576, 0.0316, 0.6153], ["O", 0.3295, 0.1161, 0.3511], ["N", 0.5766, 0.7003, 0.5927], ["O", 0.4658, 0.9445, 0.3456], ["Ta", 0.5362, 0.8403, 0.2574], ["Si", 0.1123, 0.2545, 0.7109], ["O", 0.5679, 0.1692, 0.1028], ["O", 0.6913, 0.0735, 0.2503], ["Si", 0.2203, 0.5889, 0.3826], ["Si", 0.0905, 0.8124, 0.7075], ["Ta", 0.0829, 0.1698, 0.4671], ["Ta", 0.4416, 0.6524, 0.5046], ["O", 0.055, 0.0741, 0.3443], ["Si", 0.2106, 0.2973, 0.9276], ["N", 0.4813, 0.5067, 0.5409], ["O", 0.1223, 0.7613, 0.8302], ["Ta", 0.9874, 0.476, 0.9235], ["Si", 0.5654, 0.606, 0.8635], ["Si", 0.059, 0.761, 0.309], ["O", 0.4364, 0.2887, 0.4428], ["Si", 0.543, 0.7919, 0.69], ["O", 0.5297, 0.7286, 0.8127], ["N", 0.2202, 0.7788, 0.0355], ["O", 0.0021, 0.727, 0.6512], ["O", 0.2084, 0.2514, 0.8042], ["O", 0.4703, 0.4912, 0.2828], ["O", 0.6495, 0.2707, 0.911], ["O", 0.8208, 0.7364, 0.7699], ["O", 0.674, 0.8734, 0.3346], ["N", 0.4565, 0.9, 0.6559], ["O", 0.6379, 0.6201, 0.9769], ["O", 0.8473, 0.1327, 0.8823], ["O", 0.0045, 0.0103, 0.5256], ["O", 0.1051, 0.6471, 0.3756], ["O", 0.6774, 0.545, 0.4326], ["Ta", 0.1168, 0.8583, 0.9516], ["O", 0.1963, 0.1895, 0.0152], ["O", 0.1746, 0.8231, 0.2678], ["O", 0.3536, 0.7214, 0.6098], ["O", 0.7076, 0.0463, 0.0139], ["O", 0.8473, 0.015, 0.3826], ["O", 0.9861, 0.5894, 0.0247], ["O", 0.811, 0.693, 0.0846], ["O", 0.7839, 0.9253, 0.857], ["O", 0.3364, 0.3224, 0.2513], ["O", 0.5285, 0.6988, 0.3652], ["O", 0.4002, 0.7993, 0.1927], ["O", 0.6307, 0.5479, 0.7666], ["O", 0.6518, 0.877, 0.696], ["O", 0.9478, 0.5553, 0.7861], ["O", 0.0272, 0.9283, 0.7329], ["Si", 0.9732, 0.972, 0.3924], ["Si", 0.2191, 0.377, 0.5404], ["O", 0.5802, 0.1975, 0.6046], ["O", 0.3197, 0.0121, 0.0855], ["O", 0.1886, 0.9995, 0.8979], ["N", 0.9845, 0.8413, 0.378], ["Si", 0.3273, 0.8553, 0.6052], ["O", 0.1168, 0.1513, 0.6318], ["Si", 0.3285, 0.2502, 0.3718], ["Si", 0.6935, 0.638, 0.097], ["Ta", 0.6428, 0.2555, 0.744], ["Si", 0.4103, 0.4446, 0.9904], ["N", 0.6497, 0.0897, 0.7735], ["O", 0.3567, 0.4957, 0.0965], ["O", 0.4545, 0.0724, 0.5217], ["O", 0.4991, 0.3156, 0.7474], ["Si", 0.7209, 0.9942, 0.3658], ["O", 0.8086, 0.5975, 0.6178], ["O", 0.9743, 0.2576, 0.4624], ["Ta", 0.2647, 0.8666, 0.1506], ["Si", 0.8869, 0.2037, 0.7713], ["O", 0.124, 0.9701, 0.0875]]}, "run_times": ["r²SCAN and HSE06 on the channel's crystal in our DFT code (8 atoms): 8 s on 16 vCPUs (Intel Xeon).", "melt, quench and vibrations of the glass with PET-MAD, 6 runs (110 atoms): 2,217 to 2,674 s each on 4 vCPUs (AMD EPYC).", "r²SCAN relaxation of the glass in our DFT code, 6 runs (110 atoms): 264 to 508 s each on 16 vCPUs (AMD EPYC, Intel Xeon).", "levels of the glass in our DFT code, once with HSE06 and twice with dielectric-dependent PBE0, 6 runs (110 atoms): 208 to 388 s each on 16 vCPUs (AMD EPYC, Intel Xeon).", "melt and quench of the insulator on the channel with PET-MAD, 10 runs (283 atoms): 765 to 2,012 s each on 16 vCPUs (AMD EPYC, Intel Xeon).", "r²SCAN relaxation of the stack in our DFT code, 10 runs (379 atoms): 174 to 486 s each on 16 vCPUs (AMD EPYC, Intel Xeon)."]}